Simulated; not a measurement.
{"formula": "RbSm2Ag3Se5", "space_group": "Cmcm", "property": "band gap", "method": {"name": "HSE06, without phonons or spin–orbit coupling", "program": "our DFT code", "known_error": "In our tests on 80 compounds of Cu or Ag, HSE06 missed the measured gap by 0.35 eV on average, and was usually too narrow."}, "notes": ["Real 4f levels can lie within the gap, and absorb light below it.", "The remaining notes are on the crystal's structure and ground state.", "Sm is calculated as trivalent, with its 4f electrons held in the core, so their moment and levels are left out. Its PAW file is pslibrary's, regenerated with an added f projector that was set by agreement with VASP.", "Sm's empty 4f level may really lie below the conduction band, and narrow the gap."], "structure": {"cell": {"a": 4.321, "b": 15.173, "c": 17.437}, "sites": [["Rb", "4c", 0, 0.0619, 0.25], ["Ag", "4c", 0, 0.3377, 0.25], ["Ag", "8f", 0, 0.4149, 0.5351], ["Sm", "8f", 0, 0.1911, 0.5957], ["Se", "4c", 0, 0.7395, 0.25], ["Se", "8f", 0, 0.1774, 0.0715], ["Se", "8f", 0, 0.4369, 0.1214]], "relaxed_in": "r²SCAN+rVV10", "starting_structure": "a measured one from the Crystallography Open Database"}, "values": {"band_gap_eV": 1.99, "gap_type": "direct", "valence_top_at": "Γ", "conduction_bottom_at": "Γ", "least_direct_gap_eV": 1.99}, "ground_state": {"method": "r²SCAN+rVV10", "program": "our DFT code", "energy_above_hull_meV_per_atom": 0, "band_gap_eV": 1.49, "magnetic_order_without_4f_moments": "none"}, "run_times": {"this_property": ["Our DFT code, HSE06 single point with band energies (22 atoms, 24 k-points, bands at 2 k-points): 4.2 min on 32 vCPUs (AMD EPYC)."]}}